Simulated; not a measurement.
{"formula": "Rb2SnH4", "space_group": "P2_1/m", "property": "Bader charges", "method": {"name": "r²SCAN, with Bader's analysis of the density", "program": "our DFT code", "known_error": "In our tests on over 100 crystals, our DFT code's and VASP's mean charges of an element differed by 0.01 e in the median, and by about 0.3 e at most, in perchlorates, where our DFT code's match a calculation with all the electrons."}, "notes": ["Sites are numbered by element in the order of the structure's list, and are given only where an element's atoms differ by 0.05 e or more.", "A Bader charge is not an oxidation state: in a salt it's usually smaller, and in an alloy it also counts how the atoms share the space.", "Our own script averages the atoms' charges, and gives any maximum of the density on a bond between two like atoms of a non-metal or metalloid to those atoms.", "The values leave out spin–orbit coupling.", "The remaining notes are on the crystal's structure and ground state.", "The gap in r²SCAN is typically 20 to 30% too narrow, by our tests."], "values": {"mean_charges_e": {"Rb": 0.81, "Sn": 0.58, "H": -0.55}, "charges_of_unlike_sites_e": {"H1": -0.77, "H2": -0.48, "H3": -0.47}, "mean_basin_volumes_Å3": {"Rb": 30.8, "Sn": 33.6, "H": 15.9}}, "structure": {"cell": {"a": 5.026, "b": 5.993, "c": 10.777, "beta": 101.67}, "sites": [["Rb", "2e", 0.081, 0.25, 0.1653], ["Rb", "2e", 0.7677, 0.25, 0.5501], ["Sn", "2e", 0.4283, 0.25, 0.8753], ["H", "2e", 0.2132, 0.25, 0.424], ["H", "2e", 0.7833, 0.25, 0.8661], ["H", "4f", 0.3588, 0.0352, 0.7561]], "relaxed_in": "r²SCAN", "starting_structure": "a calculated one from the Alexandria database"}, "ground_state": {"method": "r²SCAN", "program": "our DFT code", "energy_above_hull_meV_per_atom": 30, "magnetic_order": "none"}, "run_times": {"this_property": ["Our DFT code, r²SCAN single point with Bader charges (14 atoms, 120 k-points): 27 s on 4 vCPUs (Intel Xeon)."]}}